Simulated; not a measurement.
{"formula": "BiSbO4", "space_group": "C2/c", "property": "the electronic and static permittivities, Born charges and optical vibrations at Γ", "method": {"name": "a repeat of the dielectric response, starting from the crystal as relaxed in r²SCAN", "program": "VASP 6.6.1", "the_first_calculation_was_run_in": "r²SCAN", "as_run": ["The repeat took the electronic permittivity from our DFT code, so it doesn't test that."], "by_quantity": ["static permittivity: r²SCAN; with our DFT code's ε∞"], "the_first_calculation_in_general": "Perturbation theory gives the electronic permittivity and, except in most magnets, the Born charges. Where it can't take the ground state's functional, another stands in. Harmonic vibrations give the ions' part. Against measurements, r²SCAN's electronic permittivity was typically 5% off (HSE06's 2%), at worst 31% high or 66% low, and the top frequency 3%. Across 120 crystals, r²SCAN's static permittivity was typically 4% off below 20, and 21% above. Our DFT code gives the electrons' response and force constants. A repeat uses VASP. Our own scripts take slopes where runs give only forces or Berry phases, impose symmetry and sum rules, find the modes, and apply Gonze and Lee's formulas."}, "notes": ["The repeat took the electronic permittivity from our DFT code, so it doesn't test that."], "values": {"static_permittivity": "19.8 (with our DFT code's ε∞)", "lowest_optical_vibration_at_Γ_in_cm⁻¹": 58, "highest_vibration_at_Γ_without_the_longitudinal_shift_in_cm⁻¹": 777, "highest_vibration_at_Γ_with_the_longitudinal_shift_in_cm⁻¹": 777}, "structure": {"cell": {"a": 12.056, "b": 4.917, "c": 5.507, "beta": 104.96}, "sites": [["Bi", "4e", 0, 0.2379, 0.25], ["Sb", "4c", 0.25, 0.25, 0], ["O", "8f", 0.0963, 0.0921, 0.9614], ["O", "8f", 0.1879, 0.4599, 0.6828]], "relaxed_in": "r²SCAN", "starting_structure": "a measured one from the Crystallography Open Database"}, "notes_on_the_results": {"notes": ["The electronic permittivity wasn't repeated. The second code's response to finite fields didn't converge.", "VASP calculated the Born charges from Berry phases, and the vibrations at Γ from displacements, in r²SCAN, for the crystal as our DFT code relaxed it.", "Born charges in e, as means over directions: Bi +4.42 (principal values +4.07, +4.23 and +4.97), Sb +5.30 (principal values +4.62, +5.51 and +5.77), O1 −2.49 (principal values −3.40, −2.80 and −1.28), O2 −2.37 (principal values −3.15, −2.22 and −1.74).", "Optical vibrations at Γ, without the longitudinal shift, run from 58 to 777 cm⁻¹, and number 33. The lowest one's kinetic energy is 99% Bi, and the highest one's 100% O. With our DFT code's electronic permittivity, the highest frequency with the field of a long polar wave is 777 cm⁻¹.", "With our DFT code's electronic part, whose mean is 4.95, VASP's charges and vibrations give a static permittivity of 14.6 along b, and from 19.7 to 25.0 in the plane of a and c, with a mean of 19.8. The polar vibrations' mean frequency, weighted by what each adds and taken over inverse squares, is 147 cm⁻¹."]}, "run_times": {"this_calculation": ["VASP, r²SCAN finite-field permittivity and Born charges with their ground state, with its SCF unconverged (12 atoms, 100 k-points): 8.6 min on 16 vCPUs (AMD EPYC).", "VASP, r²SCAN single point with Berry-phase polarisation, 19 runs (12 atoms, 100 k-points): 2.2 to 11 min each on 16 vCPUs, summing to 64 min.", "VASP, r²SCAN forces in one displaced cell for Γ phonons, 18 runs (12 atoms, 60 k-points): 78 s to 2.3 min each on 16 vCPUs, summing to 32 min.", "Together these used 28 vCPU-hours."]}}